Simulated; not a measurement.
{"formula": "C10H9CdNO8", "space_group": "P-1", "property": "band gap under pressure", "method": {"name": "r²SCAN+rVV10, from cells of slightly less and more volume with the shape and atoms relaxed, at 0 K", "program": "dft", "known_error": "In our tests of r²SCAN on nine mostly stiff crystals without moments, the gap's dE/d ln V was on average 1.0 eV from the measured one and its dE/dP 7 meV per GPa, though a soft crystal's error per GPa can be many times that."}, "notes": ["Its molecules, chains or layers are only weakly bound to one another, so the modulus, and any slope per GPa, is rough.", "The remaining notes are on the crystal's structure and ground state.", "The gap in r²SCAN+rVV10 is typically 20 to 30% too narrow, by our tests."], "caution": "Some of these results are doubtful; see the notes after them.", "structure": {"cell": {"a": 4.876, "b": 10.729, "c": 11.918, "alpha": 114.87, "beta": 91.25, "gamma": 94.7}, "sites": [["N", "2i", 0.0567, 0.3249, 0.1689], ["H", "2i", 0.0404, 0.434, 0.0613], ["H", "2i", -0.0198, 0.7441, 0.5303], ["H", "2i", -0.0377, 0.9437, 0.3633], ["H", "2i", 0.0629, 0.2178, 0.2776], ["H", "2i", 0.2041, 0.9229, 0.4381], ["H", "2i", 0.2489, 0.7059, 0.4274], ["H", "2i", 0.2883, 0.1544, 0.1134], ["H", "2i", 0.3964, 0.2796, 0.0586], ["H", "2i", 0.4176, 0.4339, 0.6103], ["Cd", "2i", 0.4382, 0.8751, 0.2179], ["C", "2i", 0.0461, 0.1433, 0.9535], ["C", "2i", 0.0173, 0.6957, 0.7313], ["C", "2i", 0.0292, 0.5725, 0.8555], ["C", "2i", 0.185, 0.6062, 0.6484], ["C", "2i", 0.2176, 0.2244, 0.0764], ["C", "2i", 0.204, 0.4842, 0.7771], ["C", "2i", 0.1996, 0.7285, 0.5225], ["C", "2i", 0.2817, 0.5013, 0.6732], ["C", "2i", 0.313, 0.3735, 0.8076], ["C", "2i", 0.37, 0.86, 0.6099], ["O", "2i", 0.1116, 0.8856, 0.3551], ["O", "2i", 0.1669, 0.0646, 0.8635], ["O", "2i", 0.2058, 0.838, 0.0455], ["O", "2i", 0.2444, 0.3646, 0.9037], ["O", "2i", 0.2597, 0.6118, 0.5427], ["O", "2i", 0.32, 0.9673, 0.5954], ["O", "2i", 0.4731, 0.2979, 0.7311], ["O", "2i", 0.4592, 0.1396, 0.3112]], "relaxed_in": "r²SCAN+rVV10", "starting_structure": "a measured one from the Crystallography Open Database"}, "values": {"gap_slope_with_pressure_meV_per_GPa": 0.9, "gap_slope_with_log_volume_eV": -0.01, "least_direct_gap_slope_with_log_volume_eV": -0.52, "hydrostatic_bulk_modulus_GPa": 14.6}, "ground_state": {"method": "r²SCAN+rVV10", "program": "dft", "energy_above_hull_meV_per_atom": 205, "band_gap_eV": 3.12, "magnetic_order": "none"}, "notes_on_the_results": {"notes": ["With 2% less and more volume (steps of 0.02 in ln V), and the shape and atoms relaxed, the pressure changes by +0.31 and −0.28 GPa, which is a bulk modulus of 14.6 GPa. Each 1% of volume changes a by 0.44%, b by 0.52% and c by −0.14%, and the angles too.", "The r²SCAN+rVV10 gap changes by −3 meV when squeezed and by −4 meV when stretched, so dE/d ln V is −0.01 eV and dE/dP is 0.9 meV per GPa. The two sides differ, so that slope is rough.", "The least direct gap changes by +13 meV when squeezed and by −8 meV when stretched, so its dE/d ln V is −0.52 eV and its dE/dP is 35.3 meV per GPa. The two sides differ, so that slope is rough.", "A slope of under 1 eV in the volume is within the method's error, so even its sign is unsure.", "The remaining notes are on the crystal's structure and ground state.", "Its volume ends 5% smaller than in the measured structure from which it began. The calculation leaves out thermal and zero-point expansion."]}, "run_times": {"this_property": ["r²SCAN+rVV10 relaxation in a fixed cell, 11 runs (58 atoms, 72 k-points): from 23 s (1 step) to 2.1 min (10 steps) on 16 vCPUs (AMD EPYC), summing to 14 min.", "r²SCAN+rVV10 single point with band energies, 3 runs (58 atoms, 16 k-points, bands at 50 k-points): 14 to 18 s each on 16 vCPUs (AMD EPYC), summing to 49 s.", "Together these used 4.1 vCPU-hours."]}}